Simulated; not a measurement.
{"formula": "Rb2NdTbS4", "space_group": "P2/m", "property": "relaxed structure and formation energy", "method": {"name": "r²SCAN+rVV10", "program": "our DFT code"}, "notes": ["A learned potential took the relaxation's first steps, and DFT finished it. No distortion of lower symmetry was looked for, except any that an order of spins or orbitals brings, so the crystal may be unstable against one.", "The hull is built from a list of measured and predicted phases of these elements, in the same method. Most of those were relaxed by a learned potential and then loosely by DFT, which in a few left the potential's cell as it was.", "A label such as Rb1 counts that element's sites, in the structure's order.", "The formation energy is relative to bcc Rb, double hcp Nd, hcp Tb (taken without spin, though weak 5d moments would lower that metal by about 20 meV per atom in r²SCAN with 4f frozen) and orthorhombic S₈.", "Our list of phases has no other structure of this formula, so none was compared.", "Nd and Tb are calculated as trivalent, with their 4f electrons held in the core, so those moments and levels are left out. Their PAW files are pslibrary's, regenerated with an added f projector that was set by agreement with VASP.", "Holding 4f in the core leaves false steps in formation energy from one lanthanide to the next. The energy above the hull mostly cancels these steps. A frozen 4f shell overstates the lanthanides' contraction. In our r²SCAN tests against measured cells, insulators' volumes were typically 2% too large with Pr or Nd and 1 to 2% too small with Dy to Tm, against 0.5% too large with Y, La or Lu.", "The gap in r²SCAN+rVV10 is usually too narrow, but the 4f levels that are left out, above all Pr's and Tb's, can really lie inside a wide gap, and make the real one narrower still."], "values": {"formation_energy_eV_per_atom": -2.152, "energy_above_hull_meV_per_atom": 4, "band_gap_eV": 2.53, "gap_is_direct": true, "least_direct_gap_eV": 2.53, "density_g_per_cm3": 4.45, "volume_Å3_per_atom": 28.11, "magnetic_order_without_4f_moments": "none", "dimensions_of_bonding": 3, "is_polar": false, "nearest_neighbours_Å": {"Tb–S": 2.78, "Nd–S": 2.84, "Rb–S": 3.29}, "neighbours": {"Rb1": "6 S (4 at 3.34 and 2 at 3.35 Å) [RbS₆ octahedron, angles 76 to 104°]", "Rb2": "6 S at 3.29 Å [RbS₆ octahedron, angles 76 to 104°]", "Nd": "6 S (4 at 2.84 and 2 at 2.85 Å) [NdS₆ octahedron, angles 85 to 95°]", "Tb": "6 S (2 at 2.78 and 4 at 2.79 Å) [TbS₆ octahedron, angles 85 to 95°]", "S1": "1 Tb at 2.78 Å, 2 Nd at 2.84 Å and 3 Rb (2 at 3.29 and 1 at 3.35 Å)", "S2": "2 Tb at 2.79 Å, 1 Nd at 2.85 Å and 3 Rb (1 at 3.29 and 2 at 3.34 Å)"}, "lowest_mixture_of_other_formulas": [{"formula": "RbNdS2", "space_group": "R-3m", "share_of_atoms": 0.5, "formation_energy_eV_per_atom": -2.133, "structure_is_from": "the Materials Project"}, {"formula": "RbTbS2", "space_group": "R-3m", "share_of_atoms": 0.5, "formation_energy_eV_per_atom": -2.179, "structure_is_from": "the Materials Project"}], "energy_above_that_mixture_meV_per_atom": 4}, "structure": {"cell": {"a": 7.149, "b": 4.126, "c": 7.986, "beta": 107.34}, "sites": [["Rb", "1a", 0, 0, 0], ["Rb", "1e", 0.5, 0.5, 0], ["Nd", "1f", 0, 0.5, 0.5], ["Tb", "1g", 0.5, 0, 0.5], ["S", "2m", 0.2399, 0, 0.6987], ["S", "2n", 0.2748, 0.5, 0.3042]], "relaxed_in": "r²SCAN+rVV10", "before_relaxation": {"source": "a calculated one from the Alexandria database", "space_group": "P2/m", "cell": {"a": 7.211, "b": 4.162, "c": 8.075, "beta": 107.29}, "sites": [["Rb", "1a", 0, 0, 0], ["Rb", "1e", 0.5, 0.5, 0], ["Nd", "1f", 0, 0.5, 0.5], ["Tb", "1g", 0.5, 0, 0.5], ["S", "2m", 0.2386, 0, 0.6962], ["S", "2n", 0.2752, 0.5, 0.3065]]}}, "notes_on_the_results": {"notes": ["Through its 6 S, Nd shares edges with 2 Nd and 4 Tb. Through its 6 S, Tb shares edges with 4 Nd and 2 Tb. That count leaves out Rb.", "No moments survive from a start with parallel spins.", "The band gap is direct, at Γ. The conduction bands are as low at the zone-boundary point k = (0.5, 0.5, −0.5), to within 0.01 eV. Here k is in the reciprocal axes of the conventional cell."], "on_the_method": {"known_error": "On compounds with a large volume per atom in our tests, it missed measured formation enthalpies by 0.06 eV per atom and volumes by 1.7% on average. Its competing phases and elements may have used any of our builds. Put on one zero, their energies agreed within 0.13 meV per atom in nine of ten, but about one magnetic run in fifty ended in another state."}}, "run_times": {"relaxation_and_ground_state": ["The learned potential PET-OMat, first guess at the structure, which DFT may not use (8 atoms): 11 s on 4 vCPUs (AMD EPYC).", "Our DFT code, r²SCAN+rVV10 single point, 2 runs (8 atoms): 13 s (48 k-points, spin-polarised) and 15 s (168 k-points) on 4 vCPUs (Intel Xeon).", "Our DFT code, r²SCAN+rVV10 relaxation (8 atoms, 48 k-points, 4 steps): 22 s on 4 vCPUs (Intel Xeon).", "Our DFT code, r²SCAN+rVV10 single point with band energies (8 atoms, 48 k-points, bands at 96 k-points): 4 s on 16 vCPUs (Intel Xeon).", "Our DFT code, r²SCAN+rVV10 single point with band energies (8 atoms, 48 k-points, bands at 21 k-points): 10 s on 4 vCPUs (Intel Xeon).", "Together these used 5.8 vCPU-minutes."]}}